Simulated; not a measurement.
{"material": "NiAs₂ on 3C-SiC(110)", "family": "contacts to silicon carbide", "design": {"semiconductor": "3C-SiC", "face": "(110)", "contact": "NiAs2"}, "name": "NiAs₂ on 3C-SiC(110)", "semiconductor": "3C-SiC", "semiconductor_face": "(110)", "contact": "NiAs2", "contact_structure": "relaxed from COD 9012572", "contact_space_group": "Pnnm", "spin": "none, so any magnetic order is left out", "terminating_element": null, "segregated_element": null, "method": "Periodic cells of alternating semiconductor and contact, each with two interfaces and its own orientation of the contact, which takes the strain. The learned potential PET-MAD chose each cell's endings and arrangement. Our DFT code then relaxed all but the semiconductor's middle in r²SCAN (PAW, 480 eV). A barrier joins r²SCAN's Fermi level to the bulk's HSE06 band edges through the electrostatic potential in that middle, with spin–orbit coupling in the valence edge. It and the interface energy are means of the cell's two interfaces. The interface energy is against the bulk semiconductor and the strained contact, whose strain energy is the learned potential's, at the chemical potentials given, which are in the middle of any range that is left free, and against the pure element for any added atoms. That with no reservoir has each cell at the potentials that favour it least, of those that the two crystals allow. A relaxation has settled once its forces are under 0.12 eV/Å and the next step promises under 0.03 eV, or once they are under 0.35 eV/Å and two steps have gained under 0.03 eV.", "check_against_measurements": {"summary": "This method failed its comparison with measurements on such contacts. Against 8 published barriers of cleanly laid or reacted contacts on bare 6H-SiC, it was 0.39 eV off (root mean square), and 0.18 eV too high on average. Seven more, on oxygen-covered 3C-SiC, were 0.71 eV too low. Over all 15, the difference between two contacts was 0.51 eV off, which is worse than the 0.41 eV of predicting none, and had the right sign in only 12 of 23 pairs that differ by 0.2 eV or more. Most compounds, and interface energies, are unchecked. The calculated gaps are 0.11 to 0.14 eV under the measured ones in Hara's thesis (Kyoto University). So these values are this method's, and aren't known to be a real contact's.", "properties": {}}, "notes": ["with one cell, the barrier is that of the arrangement found, and another search could give a different one", "arsenic's chemical potential is against its layers as r²SCAN relaxed them, which lie much further apart than in grey arsenic", "every interface is clean and at 0 K; the search lets the outer 3 to 4 Å of each crystal mix, which for a reactive metal can take up most or all of the contact, as that may be only 11 Å thick", "the search is short and can miss the lowest arrangement, and the barriers have no image lowering or band bending", "the k-mesh is shifted to leave out the zone's centre, so states at a band's very edge aren't sampled; a negative barrier means that the Fermi level lies in the band, and its size is rough", "VASP supplied the band edges' small steps from the k-mesh to the true extrema, and the spin–orbit shift"], "electron_barrier_eV": 0.57, "hole_barrier_eV": 1.65, "hse06_band_gap_eV": 2.22, "interface_energy_J_per_m2": 2.11, "interface_energy_with_no_reservoir_J_per_m2": 2.5, "values_are": "means over the cells", "cells_without_a_result": 0, "barrier_standard_error_eV": 0.27, "barrier_standard_error_is": "from the 0.27 eV by which such a contact's cells usually scatter", "chemical_potentials_against_the_elements_eV": {"Si": -0.36, "C": -0.36, "Ni": -0.42, "As": -0.21}, "cells": [{"contact_face": "(010)", "contact_strains_percent": [5.9, -0.2], "area_angstrom2": 53.6, "formula": "C51As31Ni20Si53", "electron_barrier_eV": 0.57, "hole_barrier_eV": 1.65, "interface_energy_J_per_m2": 2.11, "rough_electron_barriers_at_the_semiconductors_upper_and_lower_faces_from_the_field_in_its_middle_eV": [0.42, 0.72], "k_mesh": [4, 4, 1], "largest_force_eV_per_angstrom": 0.055, "relaxation_settled": true, "thickest_mixed_layer_angstrom": 0.0, "contact_atoms": 51, "contact_atoms_over_3.6_angstrom_from_the_semiconductors": 33, "structure_from_the_learned_potential": {"lattice_angstrom": [[6.157, 0.0, 0.0], [0.0, 8.707, 0.0], [1.147, -1.608, 35.849]], "species": ["Ni", "Ni", "Ni", "As", "As", "As", "As", "Ni", "As", "As", "Ni", "Ni", "Si", "Ni", "Si", "Si", "C", "C", "Si", "C", "C", "Si", "C", "C", "Si", "Si", "Si", "Si", "C", "C", "Si", "C", "Si", "C", "Si", "C", "Si", "C", "Si", "C", "Si", "C", "Si", "C", "Si", "C", "Si", "C", "Si", "C", "Si", "C", "Si", "C", "Si", "C", "Si", "C", "Si", "C", "Si", "C", "Si", "C", "Si", "C", "Si", "C", "Si", "C", "Si", "C", "Si", "C", "Si", "C", "Si", "C", "Si", "C", "Si", "C", "Si", "C", "Si", "C", "Si", "C", "Si", "C", "Si", "C", "Si", "C", "Si", "Si", "C", "Si", "C", "C", "Si", "C", "C", "C", "Si", "Si", "C", "Si", "Si", "C", "Si", "C", "Si", "C", "Si", "C", "Si", "As", "Ni", "Ni", "Ni", "As", "As", "Ni", "As", "As", "As", "As", "Ni", "Ni", "Ni", "As", "As", "As", "As", "As", "As", "Ni", "Ni", "Ni", "As", "As", "As", "As", "As", "As", "Ni", "Ni", "Ni", "As", "As", "As", "As", "As", "As"], "cartesian_positions_angstrom": [[5.735, 6.296, -13.047], [3.7, 0.543, -12.9], [1.685, 3.377, -12.812], [3.493, 6.908, -12.271], [5.662, 4.008, -12.134], [1.433, 1.103, -12.138], [0.395, 6.818, -10.979], [4.68, 5.527, -10.694], [4.651, 1.096, -10.642], [2.814, 4.113, -10.324], [2.526, 6.432, -10.226], [0.629, 0.25, -10.032], [2.802, -0.014, -9.832], [0.625, 4.738, -9.809], [4.68, 6.551, -8.556], [4.654, 2.278, -8.531], [0.052, 3.293, -8.538], [3.035, 3.194, -8.522], [1.48, 2.086, -8.478], [0.018, 7.715, -8.432], [3.078, 7.555, -8.393], [1.445, 6.559, -8.284], [4.627, 5.424, -6.994], [4.612, 1.125, -6.977], [3.077, 4.338, -6.98], [0.005, 4.319, -6.967], [6.148, 0.037, -6.917], [3.084, 0.015, -6.901], [1.545, 1.084, -6.885], [1.537, 5.402, -6.868], [4.621, 6.514, -5.415], [3.082, 3.275, -5.404], [4.617, 2.188, -5.398], [3.088, 7.614, -5.383], [1.538, 6.533, -5.366], [6.154, 3.265, -5.389], [1.541, 2.189, -5.38], [6.149, 7.619, -5.388], [0.0, 0.0, -3.848], [4.618, 5.442, -3.848], [0.0, 4.354, -3.848], [4.618, 1.088, -3.848], [3.079, 0.0, -3.848], [1.539, 5.442, -3.848], [3.079, 4.354, -3.848], [1.539, 1.088, -3.848], [1.539, 2.177, -2.309], [0.0, 7.619, -2.309], [1.539, 6.531, -2.309], [0.0, 3.265, -2.309], [4.618, 2.177, -2.309], [3.079, 7.619, -2.309], [4.618, 6.531, -2.309], [3.079, 3.265, -2.309], [3.079, 4.354, -0.77], [1.539, 1.088, -0.77], [3.079, 0.0, -0.77], [1.539, 5.442, -0.77], [6.157, 4.354, -0.77], [4.618, 1.088, -0.77], [6.157, 0.0, -0.77], [4.618, 5.442, -0.77], [4.618, 6.531, 0.77], [3.079, 3.265, 0.77], [4.618, 2.177, 0.77], [3.079, 7.619, 0.77], [1.539, 6.531, 0.77], [0.0, 3.265, 0.77], [1.539, 2.177, 0.77], [0.0, 7.619, 0.77], [0.0, 0.0, 2.309], [4.618, 5.442, 2.309], [0.0, 4.354, 2.309], [4.618, 1.088, 2.309], [3.079, 0.0, 2.309], [1.539, 5.442, 2.309], [3.079, 4.354, 2.309], [1.539, 1.088, 2.309], [1.539, 2.177, 3.848], [0.0, 7.619, 3.848], [1.539, 6.531, 3.848], [0.0, 3.265, 3.848], [4.618, 2.177, 3.848], [3.079, 7.619, 3.848], [4.618, 6.531, 3.848], [3.079, 3.265, 3.848], [3.082, 4.351, 5.392], [1.544, 1.092, 5.378], [3.081, 0.001, 5.396], [1.54, 5.433, 5.38], [-0.003, 4.344, 5.385], [4.613, 1.096, 5.412], [-0.003, 0.01, 5.38], [4.618, 5.435, 5.392], [1.531, 6.546, 6.897], [1.54, 2.171, 6.914], [6.151, 7.623, 6.899], [4.626, 6.544, 6.916], [6.15, 3.246, 6.924], [3.084, 7.616, 6.945], [4.618, 2.154, 6.989], [3.087, 3.258, 6.977], [1.545, 1.021, 8.385], [1.512, 5.447, 8.396], [3.086, 4.476, 8.416], [6.148, 4.352, 8.442], [4.652, 5.488, 8.478], [0.002, 8.644, 8.477], [3.075, 8.653, 8.536], [4.612, 1.05, 8.562], [1.288, 1.952, 9.928], [0.001, 3.29, 9.944], [1.457, 6.42, 10.007], [0.056, 7.628, 10.04], [4.679, 6.598, 10.06], [3.04, 7.472, 10.076], [4.821, 1.955, 10.25], [2.981, 4.011, 10.76], [0.638, 0.316, 11.35], [0.77, 4.478, 11.468], [2.736, 1.931, 11.546], [2.858, 8.346, 11.915], [4.775, 5.22, 12.03], [4.778, 1.035, 12.331], [0.602, 2.35, 12.59], [1.56, 5.316, 13.565], [5.759, 8.192, 13.682], [3.59, 2.398, 13.773], [1.809, 7.581, 14.309], [3.83, 4.731, 14.313], [5.858, 1.79, 14.59], [1.946, 1.14, 15.153], [4.022, 6.998, 15.059], [6.075, 4.165, 15.096], [0.949, 7.004, 16.489], [2.988, 4.119, 16.491], [5.014, 1.192, 16.628], [4.847, 7.58, 17.236], [0.749, 4.714, 17.217], [2.779, 1.786, 17.281], [2.604, 8.172, 17.957], [4.648, 5.279, 17.936], [0.548, 2.391, 18.003], [5.684, 8.185, 19.381], [1.572, 5.289, 19.345], [3.618, 2.367, 19.41], [1.778, 7.605, 20.095], [3.804, 4.687, 20.071], [5.868, 1.785, 20.129], [1.967, 1.192, 20.864], [4.02, 7.02, 20.817], [6.039, 4.096, 20.744], [0.934, 7.04, 22.214], [2.966, 4.047, 22.219], [5.051, 1.222, 22.292]]}, "structure_relaxed_in_r2scan": {"lattice_angstrom": [[6.157, 0.0, 0.0], [0.0, 8.707, 0.0], [1.21, -1.631, 35.847]], "species": ["Ni", "Ni", "Ni", "As", "As", "As", "As", "Ni", "As", "As", "Ni", "Ni", "Si", "Ni", "Si", "Si", "C", "C", "Si", "C", "C", "Si", "C", "C", "Si", "Si", "Si", "Si", "C", "C", "Si", "C", "Si", "C", "Si", "C", "Si", "C", "Si", "C", "Si", "C", "Si", "C", "Si", "C", "Si", "C", "Si", "C", "Si", "C", "Si", "C", "Si", "C", "Si", "C", "Si", "C", "Si", "C", "Si", "C", "Si", "C", "Si", "C", "Si", "C", "Si", "C", "Si", "C", "Si", "C", "Si", "C", "Si", "C", "Si", "C", "Si", "C", "Si", "C", "Si", "C", "Si", "C", "Si", "C", "Si", "C", "Si", "Si", "C", "Si", "C", "C", "Si", "C", "C", "C", "Si", "Si", "C", "Si", "Si", "C", "Si", "C", "Si", "C", "Si", "C", "Si", "As", "Ni", "Ni", "Ni", "As", "As", "Ni", "As", "As", "As", "As", "Ni", "Ni", "Ni", "As", "As", "As", "As", "As", "As", "Ni", "Ni", "Ni", "As", "As", "As", "As", "As", "As", "Ni", "Ni", "Ni", "As", "As", "As", "As", "As", "As"], "cartesian_positions_angstrom": [[5.645, 6.335, -13.066], [3.643, 0.58, -12.922], [1.586, 3.4, -12.811], [3.407, 6.936, -12.328], [5.547, 4.06, -12.161], [1.372, 1.114, -12.166], [0.302, 6.803, -11.001], [4.585, 5.545, -10.694], [4.669, 1.113, -10.646], [2.738, 4.156, -10.294], [2.461, 6.538, -10.267], [0.634, 0.195, -10.061], [2.816, 0.025, -9.832], [0.563, 4.78, -9.83], [4.7, 6.544, -8.554], [4.66, 2.299, -8.529], [0.064, 3.292, -8.519], [3.035, 3.215, -8.524], [1.488, 2.1, -8.458], [0.03, 7.7, -8.419], [3.082, 7.543, -8.416], [1.442, 6.532, -8.296], [4.632, 5.425, -6.989], [4.611, 1.12, -6.988], [3.079, 4.346, -6.967], [0.012, 4.32, -6.96], [6.153, 0.037, -6.917], [3.081, 0.002, -6.909], [1.55, 1.08, -6.883], [1.542, 5.407, -6.857], [4.623, 6.515, -5.414], [3.085, 3.273, -5.401], [4.617, 2.183, -5.403], [3.09, 7.615, -5.385], [1.54, 6.536, -5.364], [6.155, 3.262, -5.386], [1.544, 2.187, -5.379], [6.151, 7.622, -5.385], [0.0, 0.0, -3.848], [4.618, 5.442, -3.848], [0.0, 4.354, -3.848], [4.618, 1.088, -3.848], [3.079, 0.0, -3.848], [1.539, 5.442, -3.848], [3.079, 4.354, -3.848], [1.539, 1.088, -3.848], [1.539, 2.177, -2.309], [0.0, 7.619, -2.309], [1.539, 6.531, -2.309], [0.0, 3.265, -2.309], [4.618, 2.177, -2.309], [3.079, 7.619, -2.309], [4.618, 6.531, -2.309], [3.079, 3.265, -2.309], [3.079, 4.354, -0.77], [1.539, 1.088, -0.77], [3.079, 0.0, -0.77], [1.539, 5.442, -0.77], [6.157, 4.354, -0.77], [4.618, 1.088, -0.77], [6.157, 0.0, -0.77], [4.618, 5.442, -0.77], [4.618, 6.531, 0.77], [3.079, 3.265, 0.77], [4.618, 2.177, 0.77], [3.079, 7.619, 0.77], [1.539, 6.531, 0.77], [0.0, 3.265, 0.77], [1.539, 2.177, 0.77], [0.0, 7.619, 0.77], [0.0, 0.0, 2.309], [4.618, 5.442, 2.309], [0.0, 4.354, 2.309], [4.618, 1.088, 2.309], [3.079, 0.0, 2.309], [1.539, 5.442, 2.309], [3.079, 4.354, 2.309], [1.539, 1.088, 2.309], [1.539, 2.177, 3.848], [0.0, 7.619, 3.848], [1.539, 6.531, 3.848], [0.0, 3.265, 3.848], [4.618, 2.177, 3.848], [3.079, 7.619, 3.848], [4.618, 6.531, 3.848], [3.079, 3.265, 3.848], [3.086, 4.35, 5.396], [1.547, 1.094, 5.377], [3.084, 0.002, 5.397], [1.543, 5.433, 5.378], [-0.001, 4.343, 5.386], [4.615, 1.096, 5.41], [-0.001, 0.012, 5.38], [4.621, 5.436, 5.392], [1.534, 6.545, 6.893], [1.546, 2.175, 6.913], [6.158, 7.625, 6.892], [4.635, 6.544, 6.917], [6.155, 3.248, 6.923], [3.089, 7.612, 6.941], [4.624, 2.156, 6.989], [3.093, 3.262, 6.981], [1.557, 1.024, 8.377], [1.516, 5.45, 8.388], [3.091, 4.483, 8.426], [6.157, 4.349, 8.448], [4.661, 5.494, 8.481], [0.015, 8.644, 8.47], [3.079, 8.653, 8.528], [4.624, 1.044, 8.557], [1.3, 1.919, 9.938], [0.021, 3.275, 9.946], [1.459, 6.412, 10.001], [0.07, 7.63, 10.022], [4.688, 6.611, 10.054], [3.042, 7.481, 10.078], [4.881, 1.894, 10.27], [2.98, 4.035, 10.782], [0.579, 0.351, 11.352], [0.764, 4.47, 11.482], [2.751, 1.963, 11.555], [2.832, 8.373, 11.883], [4.753, 5.232, 12.011], [4.745, 1.03, 12.39], [0.572, 2.361, 12.6], [1.544, 5.316, 13.579], [5.715, 8.205, 13.734], [3.528, 2.416, 13.786], [1.784, 7.594, 14.313], [3.816, 4.734, 14.329], [5.834, 1.797, 14.598], [1.934, 1.143, 15.166], [3.988, 7.01, 15.074], [6.06, 4.179, 15.103], [0.939, 7.008, 16.506], [2.973, 4.117, 16.504], [4.983, 1.212, 16.651], [4.838, 7.59, 17.241], [0.726, 4.718, 17.216], [2.751, 1.801, 17.295], [2.59, 8.192, 17.951], [4.627, 5.285, 17.927], [0.522, 2.409, 18.012], [5.676, 8.203, 19.37], [1.546, 5.304, 19.333], [3.585, 2.376, 19.425], [1.768, 7.614, 20.082], [3.782, 4.698, 20.056], [5.842, 1.794, 20.128], [1.937, 1.189, 20.86], [4.017, 7.026, 20.796], [6.022, 4.111, 20.718], [0.944, 7.049, 22.196], [2.957, 4.043, 22.207], [5.007, 1.24, 22.285]]}}], "notes_on_the_results": {"notes": ["the search could add or remove atoms at the chemical potentials given, as if from a reservoir, and the interface energy includes what that gained; had the two crystals been their only source, with pure elements left over, the same cells would give 2.50 J/m², or less if those elements reacted in turn"]}, "run_times": ["structure search with the learned potential PET-MAD (155 atoms): 809 s on 16 vCPUs (AMD EPYC).", "r²SCAN relaxation in our DFT code (155 atoms): 159 s on 16 vCPUs (Intel Xeon).", "r²SCAN single point in our DFT code (155 atoms): 975 s on 16 vCPUs (Intel Xeon)."]}